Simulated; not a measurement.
{"formula": "Ba4PtAg3", "space_group": "Pmm2", "property": "optical response and colour of a metal", "method": {"name": "r²SCAN", "program": "dft", "known_error": "In our tests on 21 metals, its reflectance near 633 nm missed the measured one by 4 percentage points in the median, but by 19 to 28 in copper, TiN and AuAl₂, and in an earlier test by 38 in VN."}, "notes": ["The spectrum is that of independent particles, without local fields or spin–orbit coupling. The free electrons' damping isn't calculated, but taken as 0.1 eV. The transitions between bands are smeared by 0.1 eV, and their lifetimes, which would smooth peaks and dips, are left out.", "A reflectance is a flat surface's at normal incidence, and the colour is that of its mirror reflection in daylight. They and ε are means over polarisations. The film is free-standing and has that mean ε, and the sunlight is AM1.5G. The sphere is far smaller than the wavelength, and a value for a range is a mean over photon energy.", "r²SCAN puts the filled d bands of Ag too high, so any transitions from them begin too low, in a true metal by some tenths of an eV.", "The lowest plasmon is taken as the first energy at which ε₁ rises through zero with an ε₂ under 2, or under 5 if that zero is sharp. The strongest peak of energy loss can lie far higher."], "structure": {"cell": {"a": 4.581, "b": 4.875, "c": 12.309}, "sites": [["Ba", "1a", 0, 0, 0], ["Ba", "1b", 0, 0.5, 0.295], ["Ba", "1c", 0.5, 0, 0.5364], ["Ba", "1d", 0.5, 0.5, 0.7931], ["Pt", "1a", 0, 0, 0.7324], ["Ag", "1b", 0, 0.5, 0.5941], ["Ag", "1c", 0.5, 0, 0.2175], ["Ag", "1d", 0.5, 0.5, 0.0863]], "relaxed_in": "r²SCAN", "starting_structure": "a calculated one from the Alexandria database"}, "values": {"unscreened_plasma_energy_of_free_electrons_eV": 3.26, "least_unscreened_plasma_energy_over_polarisations_eV": 2.29, "polarisation_of_plasmon_and_onset": "along b", "lowest_plasmon_eV": 6.94, "interband_onset_eV": null, "reflectance_percent": {"450 nm": 43, "550 nm": 42, "633 nm": 48, "650 nm": 49}, "permittivity_at_633_nm": {"ε1": -2.4, "ε2": 10}, "interband_ε2": {"0.5 eV": 23, "0.75 eV": 16, "1 eV": 16, "1.25 eV": 15, "1.5 eV": 14, "2 eV": 9.6, "3 eV": 6.8, "5 eV": 3.2}, "plasmonic_quality_−ε1/ε2_at_633_nm": 0.24, "colour_CIELAB": {"L*": 72, "a*": 4, "b*": 2, "C*": 4}, "sunlight_absorbed_by_an_opaque_piece_percent": 50, "daylight_through_a_10_nm_film_percent": 44, "width_of_hyperbolic_range_eV": 0.0, "absorption_of_a_small_sphere_in_water_um2_per_um3": {"400 to 700 nm": 28, "700 to 1350 nm": 9.7}, "mean_interband_ε2_from_800_to_2500_nm": 16}, "ground_state": {"method": "r²SCAN", "program": "dft", "energy_above_hull_meV_per_atom": 34, "magnetic_order": "none"}, "notes_on_the_results": {"notes": ["The free electrons' plasma energy is 3.26 eV (3.5 along a, 3.8 along b and 2.3 along c). The plasmon is given for light polarised along b, where the crystal conducts best. That polarisation's ε₁ first rises through zero at 5.52 eV, but with an ε₂ of 2.5 that is too damped to count as a plasmon. With such a loss a zero counts only if its width is under a fifth of its energy, and this one's width is more than that energy. The lowest zero that is sharp, or has little loss, is the plasmon at 6.94 eV. By axis, the lowest plasmons are: 7.71 eV (a zero at 2.15 eV is too damped) along a, 6.94 eV (a zero at 5.52 eV is too damped) along b and 7.80 eV (a zero at 0.80 eV is too damped) along c.", "For light polarised along b, the ε₂ of the transitions between bands is already over 1 at 0.3 eV, the lowest energy that is looked at, so no onset is given. A clear window, in which it stays under 1 just above the plasmon, is looked for only where the plasmon lies under 5 eV.", "At 633 nm, by axis, ε is −1.8 + 8.0i along a, −5.2 + 12i along b and −0.27 + 10i along c. Depending on the polarisation, it reflects 44% along a, 56% along b and 43% along c, a contrast of 13 points.", "The absorption of a small sphere of it in water has no strong, clear peak between 0.5 and 5 eV, but rises to 85 μm² per μm³ by 5 eV. The sphere's plasmon needs ε₁ near −3.5 and a small ε₂.", "From 2.04 eV to 3.09 eV, ε₁ is negative for one polarisation and positive for another, and that is the widest of several such stretches. But to count as hyperbolic it has to be larger in size than ε₂ in both, and no such range is 0.05 eV wide. Within that stretch it comes nearest at 2.40 eV, where ε is 1.5 + 7.2i along a, −3.5 + 8.2i along b and 0.40 + 8.8i along c."]}, "run_times": {"this_property": ["r²SCAN single point with independent-particle optics (8 atoms, 240 k-points, 120-point k-mesh for the optics, 159 bands, k·p interpolation between the k-points): 2.2 min on 4 vCPUs (AMD EPYC)."]}}